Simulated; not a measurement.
{"formula": "Ba(OH)2", "space_group": "P2_1/c", "property": "effective masses", "method": {"name": "r²SCAN without spin–orbit coupling or phonons, as the bare bands' conductivity masses, averaged over each edge's carriers at 300 K", "program": "The DFT code and BoltzTraP2 26.3.1", "known_error": "We have no test on bands as narrow as its holes', whose masses depend strongly on the functional, and whose real carriers often hop as small polarons, while in our tests the electrons' masses of 12 semiconductors were 8% off HSE06's."}, "notes": ["A carrier's mass is the harmonic mean over directions.", "The distance to the next band is the least at one k-point, among the states within 0.1 eV of the edge.", "A density-of-states mass gives the effective density of states at 300 K, and can lie under the conductivity mass where a band isn't parabolic.", "The remaining notes are on the crystal's structure and ground state.", "The gap in r²SCAN is typically 20 to 30% too narrow, by our tests."], "structure": {"cell": {"a": 6.774, "b": 7.875, "c": 11.023, "beta": 122.29}, "sites": [["Ba", "4e", 0.0362, 0.0508, 0.3186], ["Ba", "4e", 0.3551, 0.643, 0.6041], ["O", "4e", 0.1131, 0.1567, 0.105], ["O", "4e", 0.2654, 0.1378, 0.9148], ["O", "4e", 0.2963, 0.5078, 0.1199], ["O", "4e", 0.3101, 0.7017, 0.8394], ["H", "4e", 0.1825, 0.231, 0.6213], ["H", "4e", 0.1979, 0.1485, 0.9741], ["H", "4e", 0.4275, 0.0364, 0.6169], ["H", "4e", 0.457, 0.7408, 0.403]], "relaxed_in": "r²SCAN", "starting_structure": "a measured one, of the deuterated compound, from the Crystallography Open Database"}, "values": {"electron_mass_mₑ": 0.45, "electron_masses_by_direction_mₑ": {"at 3° from the normal to the bc plane": 0.42, "along b": 0.45, "at 3° from c": 0.49}, "electron_density_of_states_mass_mₑ": 0.44, "effective_density_of_conduction_states_at_300_K_per_cm3": 7.4e+18, "conduction_bottom_at": "Γ", "distance_to_the_next_conduction_band_eV": 0.65, "hole_mass_mₑ": 5.9, "hole_masses_by_direction_mₑ": {"at 6° from c": 3.2, "along b": 6.8, "at 6° from the normal to the bc plane": 21}, "hole_density_of_states_mass_mₑ": 5.1, "effective_density_of_valence_states_at_300_K_per_cm3": 2.9e+20, "valence_top_at": "Γ", "distance_to_the_next_valence_band_eV": 0.0}, "ground_state": {"method": "r²SCAN", "program": "dft", "energy_above_hull_meV_per_atom": 0, "magnetic_order": "none"}, "run_times": {"this_property": ["r²SCAN single point with band energies, 5 runs (40 atoms, 24 k-points): from 15 s (bands at 39 k-points) to 45 s (bands at 320 k-points) on 16 vCPUs (AMD EPYC), summing to 2.8 min.", "BoltzTraP2, band interpolation and Boltzmann transport (40 atoms, 15 bands, 314 irreducible k-points): 6 s on 4 vCPUs (Intel Xeon).", "Together these used 44 vCPU-minutes."]}}